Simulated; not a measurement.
{"material": "ZrAl₃ on 4H-SiC(000-1)", "family": "contacts to silicon carbide", "design": {"semiconductor": "4H-SiC", "face": "(000-1)", "contact": "ZrAl3"}, "name": "ZrAl₃ on 4H-SiC(000-1)", "semiconductor": "4H-SiC", "semiconductor_face": "(000-1)", "contact": "ZrAl3", "contact_structure": "relaxed from COD 2100751", "contact_space_group": "I4/mmm", "spin": "none, so any magnetic order is left out", "terminating_element": null, "segregated_element": null, "method": "Periodic cells of alternating semiconductor and contact, each with two interfaces and its own orientation of the contact, which takes the strain. The learned potential PET-MAD chose each cell's endings and arrangement. Our DFT code then relaxed all but the semiconductor's middle in r²SCAN (PAW, 480 eV). A barrier joins r²SCAN's Fermi level to the bulk's HSE06 band edges through the electrostatic potential in that middle, with spin–orbit coupling in the valence edge. It is the named face's, and the interface energy is the mean of that face's and the opposite one's. The interface energy is against the bulk semiconductor and the strained contact, whose strain energy is the learned potential's, at the chemical potentials given, which are in the middle of any range that is left free, and against the pure element for any added atoms. That with no reservoir has each cell at the potentials that favour it least, of those that the two crystals allow. A relaxation has settled once its forces are under 0.12 eV/Å and the next step promises under 0.03 eV, or once they are under 0.35 eV/Å and two steps have gained under 0.03 eV.", "check_against_measurements": {"summary": "This method failed its comparison with measurements on such contacts. Against 8 published barriers of cleanly laid or reacted contacts on bare 6H-SiC, it was 0.39 eV off (root mean square), and 0.18 eV too high on average. Seven more, on oxygen-covered 3C-SiC, were 0.71 eV too low. Over all 15, the difference between two contacts was 0.51 eV off, which is worse than the 0.41 eV of predicting none, and had the right sign in only 12 of 23 pairs that differ by 0.2 eV or more. Most compounds, and interface energies, are unchecked. The calculated gaps are 0.11 to 0.14 eV under the measured ones in Hara's thesis (Kyoto University). So these values are this method's, and aren't known to be a real contact's.", "properties": {}}, "notes": ["on this polar face the barrier is rough, as the potential's slope in the semiconductor's middle is followed in a straight line to the face", "every interface is clean and at 0 K; the search lets the outer 3 to 4 Å of each crystal mix, which for a reactive metal can take up most or all of the contact, as that may be only 11 Å thick", "the search is short and can miss the lowest arrangement, and the barriers have no image lowering or band bending", "the k-mesh is shifted to leave out the zone's centre, so states at a band's very edge aren't sampled; a negative barrier means that the Fermi level lies in the band, and its size is rough", "VASP supplied the band edges' small steps from the k-mesh to the true extrema, and the spin–orbit shift", "the search could add or remove outer atoms, so the element that meets the contact needn't be the one that usually ends this face"], "electron_barrier_eV": 2.11, "hole_barrier_eV": 1.03, "hse06_band_gap_eV": 3.14, "interface_energy_J_per_m2": 1.86, "interface_energy_with_no_reservoir_J_per_m2": 1.92, "values_are": "means over the cells", "cells_without_a_result": 0, "barrier_standard_error_eV": 0.31, "barrier_standard_error_is": "from these cells' scatter", "chemical_potentials_against_the_elements_eV": {"Si": -0.36, "C": -0.36, "Zr": -1.06, "Al": -0.35}, "cells": [{"contact_face": "(101)", "contact_strains_percent": [3.8, 0.4], "area_angstrom2": 73.7, "formula": "C81Al38Si81Zr13", "electron_barrier_eV": 1.8, "hole_barrier_eV": 1.34, "interface_energy_J_per_m2": 2.01, "rough_electron_barrier_at_the_opposite_face_eV": 1.24, "k_mesh": [4, 4, 1], "largest_force_eV_per_angstrom": 0.08, "relaxation_settled": true, "thickest_mixed_layer_angstrom": 0.0, "contact_atoms": 51, "contact_atoms_over_3.6_angstrom_from_the_semiconductors": 34, "structure_from_the_learned_potential": {"lattice_angstrom": [[-7.689, -2.664, 0.0], [4.614, -7.991, 0.0], [-1.279, -2.172, 35.343]], "species": ["Al", "Al", "Al", "Al", "Al", "Al", "Zr", "Zr", "Al", "Al", "Zr", "Zr", "Al", "Al", "Si", "Si", "Si", "Si", "Si", "Si", "Si", "Si", "Si", "C", "C", "C", "C", "C", "C", "C", "C", "C", "Si", "Si", "Si", "Si", "Si", "Si", "Si", "Si", "Si", "C", "C", "C", "C", "C", "C", "C", "C", "C", "Si", "Si", "Si", "Si", "Si", "Si", "Si", "Si", "Si", "C", "C", "C", "C", "C", "C", "C", "C", "C", "Si", "Si", "Si", "Si", "Si", "Si", "Si", "Si", "Si", "C", "C", "C", "C", "C", "C", "C", "C", "C", "Si", "Si", "Si", "Si", "Si", "Si", "Si", "Si", "Si", "C", "C", "C", "C", "C", "C", "C", "C", "C", "Si", "Si", "Si", "Si", "Si", "Si", "Si", "Si", "Si", "C", "C", "C", "C", "C", "C", "C", "C", "C", "Si", "Si", "Si", "Si", "Si", "Si", "Si", "Si", "Si", "C", "C", "C", "C", "C", "C", "C", "C", "C", "Si", "Si", "Si", "Si", "Si", "Si", "Si", "Si", "Si", "C", "C", "C", "C", "C", "C", "C", "C", "C", "Si", "Si", "Si", "Si", "Si", "Si", "Si", "Si", "Si", "C", "C", "C", "C", "C", "C", "C", "C", "C", "Al", "Zr", "Al", "Al", "Al", "Al", "Al", "Al", "Al", "Al", "Al", "Zr", "Zr", "Al", "Al", "Zr", "Zr", "Al", "Al", "Al", "Al", "Al", "Al", "Al", "Al", "Al", "Al", "Zr", "Zr", "Al", "Al", "Zr", "Zr", "Al", "Al", "Al", "Al"], "cartesian_positions_angstrom": [[0.052, -5.258, -14.826], [-3.831, -6.57, -14.822], [-1.293, -7.864, -14.552], [2.588, -6.579, -14.453], [-3.236, -1.443, -14.122], [-7.134, -2.81, -14.08], [-0.672, -2.887, -13.368], [-4.598, -4.301, -13.094], [-2.006, -5.483, -12.931], [1.832, -4.314, -12.757], [-3.247, -8.114, -12.557], [0.438, -6.942, -12.544], [-0.746, -9.598, -12.548], [3.068, -8.288, -12.441], [-1.51, -2.63, -10.523], [-3.064, -5.338, -10.491], [1.503, -2.644, -10.476], [-0.012, -5.256, -10.434], [-1.487, -8.041, -10.39], [-4.596, -2.68, -10.386], [-3.119, -10.574, -10.332], [2.978, -5.35, -10.321], [1.605, -8.016, -10.314], [-4.613, -4.47, -9.839], [-3.078, -7.133, -9.86], [0.023, -7.076, -9.839], [-1.558, -4.417, -9.807], [0.003, -1.739, -9.78], [-3.054, -1.805, -9.77], [1.5, -4.387, -9.735], [-1.515, -9.786, -9.712], [3.054, -7.076, -9.604], [-1.55, -4.428, -7.906], [-4.614, -4.45, -7.903], [-3.076, -7.117, -7.908], [0.012, -7.086, -7.896], [0.0, -1.765, -7.882], [-3.063, -1.785, -7.873], [1.519, -4.417, -7.854], [-1.526, -9.772, -7.836], [3.073, -7.094, -7.776], [-1.542, -6.215, -7.296], [-4.606, -6.218, -7.275], [-3.086, -3.559, -7.266], [0.015, -8.865, -7.265], [-6.142, -3.562, -7.254], [-0.019, -3.54, -7.257], [1.521, -6.195, -7.232], [-3.061, -8.869, -7.229], [-1.535, -0.895, -7.231], [-3.068, -8.87, -5.339], [-6.149, -3.557, -5.353], [0.007, -8.872, -5.356], [1.528, -6.206, -5.341], [-4.609, -6.214, -5.36], [-3.08, -3.556, -5.361], [-1.537, -0.893, -5.342], [-1.539, -6.213, -5.371], [-0.008, -3.546, -5.357], [-1.531, -9.767, -4.725], [-4.614, -4.442, -4.724], [-3.077, -1.78, -4.723], [3.075, -7.099, -4.722], [-3.073, -7.096, -4.724], [-1.54, -4.441, -4.73], [0.002, -1.775, -4.718], [-0.006, -7.1, -4.723], [1.537, -4.43, -4.725], [-1.538, -9.767, -2.832], [-4.614, -4.44, -2.832], [-3.076, -1.776, -2.832], [3.076, -7.103, -2.832], [-3.076, -7.103, -2.832], [-1.538, -4.44, -2.832], [0.0, -1.776, -2.832], [0.0, -7.103, -2.832], [1.538, -4.44, -2.832], [-4.614, -2.664, -2.209], [-3.076, -5.327, -2.209], [-1.538, -2.664, -2.209], [0.0, 0.0, -2.209], [-1.538, -7.991, -2.209], [0.0, -5.327, -2.209], [1.538, -2.664, -2.209], [1.538, -7.991, -2.209], [3.076, -5.327, -2.209], [-4.614, -2.664, -0.315], [-3.076, -5.327, -0.315], [-1.538, -2.664, -0.315], [0.0, 0.0, -0.315], [-1.538, -7.991, -0.315], [0.0, -5.327, -0.315], [1.538, -2.664, -0.315], [1.538, -7.991, -0.315], [3.076, -5.327, -0.315], [-1.538, -9.767, 0.315], [-4.614, -4.44, 0.315], [-3.076, -1.776, 0.315], [3.076, -7.103, 0.315], [-3.076, -7.103, 0.315], [-1.538, -4.44, 0.315], [0.0, -1.776, 0.315], [0.0, -7.103, 0.315], [1.538, -4.44, 0.315], [-1.538, -9.767, 2.203], [-4.614, -4.44, 2.203], [-3.076, -1.776, 2.203], [3.076, -7.103, 2.203], [-3.076, -7.103, 2.203], [-1.538, -4.44, 2.203], [0.0, -1.776, 2.203], [0.0, -7.103, 2.203], [1.538, -4.44, 2.203], [-3.076, -8.879, 2.826], [-6.152, -3.552, 2.826], [0.0, -8.879, 2.826], [1.538, -6.215, 2.826], [-4.614, -6.215, 2.826], [-3.076, -3.552, 2.826], [-1.538, -0.888, 2.826], [-1.538, -6.215, 2.826], [0.0, -3.552, 2.826], [-3.076, -8.88, 4.727], [-6.153, -3.55, 4.723], [-0.0, -8.88, 4.725], [1.539, -6.22, 4.726], [-4.611, -6.216, 4.724], [-3.075, -3.551, 4.72], [-1.54, -0.887, 4.72], [-1.538, -6.217, 4.727], [-0.0, -3.552, 4.723], [-1.539, -9.766, 5.361], [-4.613, -4.436, 5.344], [-3.075, -1.776, 5.352], [3.078, -7.109, 5.36], [-3.074, -7.107, 5.362], [-1.541, -4.438, 5.351], [-0.005, -1.772, 5.349], [-0.001, -7.109, 5.36], [1.539, -4.444, 5.345], [-4.616, -4.437, 7.233], [1.535, -4.452, 7.234], [-0.003, -1.77, 7.238], [-3.071, -1.769, 7.245], [-1.549, -4.446, 7.244], [-1.534, -9.76, 7.256], [3.079, -7.112, 7.257], [0.002, -7.112, 7.258], [-3.079, -7.113, 7.262], [1.531, -2.663, 7.815], [-0.011, -5.332, 7.846], [-3.094, -5.333, 7.86], [-4.61, -2.657, 7.86], [3.07, -5.345, 7.864], [-1.535, -2.663, 7.865], [1.543, -7.997, 7.885], [-7.671, -2.662, 7.894], [-1.534, -7.997, 7.907], [-6.152, -5.342, 9.695], [-0.018, -5.321, 9.745], [-4.57, -2.644, 9.763], [3.056, -5.357, 9.771], [-1.548, -2.674, 9.767], [-3.141, -5.331, 9.774], [1.553, -8.003, 9.807], [-3.069, -10.636, 9.812], [-1.531, -7.973, 9.825], [1.523, -4.435, 10.299], [-1.576, -4.464, 10.344], [-4.665, -4.421, 10.358], [-3.113, -7.12, 10.37], [0.036, -7.08, 10.406], [0.032, -1.777, 10.401], [3.088, -7.131, 10.417], [-3.053, -1.779, 10.42], [-1.492, -9.766, 10.515], [1.705, -3.952, 12.209], [-5.862, -3.633, 12.155], [-1.892, -4.695, 12.3], [-0.523, -2.301, 12.289], [0.429, -6.54, 12.333], [-3.294, -7.36, 12.344], [3.173, -7.438, 12.437], [-3.133, -2.093, 12.511], [-0.978, -8.889, 12.512], [-4.077, -5.276, 13.871], [-0.118, -4.091, 14.15], [2.391, -5.487, 14.364], [-1.487, -6.708, 14.363], [-2.733, -9.398, 14.473], [1.078, -8.05, 14.5], [-4.802, -2.612, 14.995], [-0.994, -1.302, 14.934], [1.611, -2.781, 15.689], [-2.307, -4.154, 15.722], [-3.559, -6.887, 16.187], [0.331, -5.709, 16.251], [-0.972, -8.317, 16.584], [2.891, -7.01, 16.584], [-6.857, -3.012, 16.965], [-3.01, -1.674, 16.98], [-4.316, -4.42, 17.593], [-0.44, -3.104, 17.531], [2.133, -4.596, 18.126], [-1.728, -5.926, 18.142], [-3.037, -8.526, 18.539], [0.82, -7.207, 18.569], [-0.489, -9.813, 18.912], [3.354, -8.505, 18.913], [-6.374, -4.662, 19.462], [-2.504, -3.318, 19.416], [-3.844, -6.109, 20.106], [0.081, -4.769, 20.075]]}, "structure_relaxed_in_r2scan": {"lattice_angstrom": [[-7.689, -2.664, 0.0], [4.614, -7.991, 0.0], [-1.236, -2.088, 35.356]], "species": ["Al", "Al", "Al", "Al", "Al", "Al", "Zr", "Zr", "Al", "Al", "Zr", "Zr", "Al", "Al", "Si", "Si", "Si", "Si", "Si", "Si", "Si", "Si", "Si", "C", "C", "C", "C", "C", "C", "C", "C", "C", "Si", "Si", "Si", "Si", "Si", "Si", "Si", "Si", "Si", "C", "C", "C", "C", "C", "C", "C", "C", "C", "Si", "Si", "Si", "Si", "Si", "Si", "Si", "Si", "Si", "C", "C", "C", "C", "C", "C", "C", "C", "C", "Si", "Si", "Si", "Si", "Si", "Si", "Si", "Si", "Si", "C", "C", "C", "C", "C", "C", "C", "C", "C", "Si", "Si", "Si", "Si", "Si", "Si", "Si", "Si", "Si", "C", "C", "C", "C", "C", "C", "C", "C", "C", "Si", "Si", "Si", "Si", "Si", "Si", "Si", "Si", "Si", "C", "C", "C", "C", "C", "C", "C", "C", "C", "Si", "Si", "Si", "Si", "Si", "Si", "Si", "Si", "Si", "C", "C", "C", "C", "C", "C", "C", "C", "C", "Si", "Si", "Si", "Si", "Si", "Si", "Si", "Si", "Si", "C", "C", "C", "C", "C", "C", "C", "C", "C", "Si", "Si", "Si", "Si", "Si", "Si", "Si", "Si", "Si", "C", "C", "C", "C", "C", "C", "C", "C", "C", "Al", "Zr", "Al", "Al", "Al", "Al", "Al", "Al", "Al", "Al", "Al", "Zr", "Zr", "Al", "Al", "Zr", "Zr", "Al", "Al", "Al", "Al", "Al", "Al", "Al", "Al", "Al", "Al", "Zr", "Zr", "Al", "Al", "Zr", "Zr", "Al", "Al", "Al", "Al"], "cartesian_positions_angstrom": [[-0.004, -5.304, -14.835], [-3.885, -6.655, -14.826], [-1.323, -7.929, -14.566], [2.517, -6.63, -14.481], [-3.304, -1.493, -14.154], [-7.184, -2.851, -14.088], [-0.765, -2.941, -13.36], [-4.63, -4.353, -13.11], [-2.075, -5.569, -12.954], [1.784, -4.34, -12.807], [-3.287, -8.25, -12.559], [0.384, -6.986, -12.528], [-0.776, -9.66, -12.543], [3.015, -8.344, -12.466], [-1.511, -2.622, -10.549], [-3.066, -5.309, -10.49], [1.528, -2.633, -10.477], [-0.013, -5.238, -10.437], [-1.478, -8.033, -10.394], [-4.606, -2.678, -10.393], [-3.102, -10.54, -10.372], [2.963, -5.334, -10.321], [1.617, -8.019, -10.316], [-4.604, -4.459, -9.796], [-3.077, -7.12, -9.873], [0.033, -7.068, -9.84], [-1.554, -4.413, -9.8], [0.013, -1.714, -9.809], [-3.058, -1.804, -9.765], [1.498, -4.375, -9.728], [-1.509, -9.767, -9.69], [3.059, -7.064, -9.614], [-1.543, -4.425, -7.908], [-4.607, -4.444, -7.887], [-3.07, -7.115, -7.905], [0.018, -7.086, -7.894], [0.01, -1.752, -7.902], [-3.058, -1.785, -7.879], [1.523, -4.412, -7.852], [-1.519, -9.767, -7.83], [3.075, -7.086, -7.783], [-1.534, -6.213, -7.291], [-4.601, -6.218, -7.265], [-3.076, -3.556, -7.255], [0.023, -8.862, -7.256], [-6.138, -3.556, -7.242], [-0.013, -3.528, -7.259], [1.525, -6.19, -7.228], [-3.058, -8.867, -7.225], [-1.53, -0.888, -7.236], [-3.067, -8.868, -5.339], [-6.146, -3.555, -5.35], [0.011, -8.871, -5.354], [1.529, -6.205, -5.34], [-4.606, -6.214, -5.357], [-3.074, -3.552, -5.358], [-1.532, -0.891, -5.346], [-1.537, -6.214, -5.369], [-0.006, -3.54, -5.359], [-1.53, -9.765, -4.725], [-4.609, -4.44, -4.724], [-3.072, -1.776, -4.723], [3.076, -7.098, -4.724], [-3.071, -7.096, -4.722], [-1.536, -4.44, -4.731], [0.004, -1.772, -4.718], [-0.003, -7.099, -4.722], [1.538, -4.429, -4.727], [-1.538, -9.767, -2.832], [-4.614, -4.44, -2.832], [-3.076, -1.776, -2.832], [3.076, -7.103, -2.832], [-3.076, -7.103, -2.832], [-1.538, -4.44, -2.832], [0.0, -1.776, -2.832], [0.0, -7.103, -2.832], [1.538, -4.44, -2.832], [-4.614, -2.664, -2.209], [-3.076, -5.327, -2.209], [-1.538, -2.664, -2.209], [0.0, 0.0, -2.209], [-1.538, -7.991, -2.209], [0.0, -5.327, -2.209], [1.538, -2.664, -2.209], [1.538, -7.991, -2.209], [3.076, -5.327, -2.209], [-4.614, -2.664, -0.315], [-3.076, -5.327, -0.315], [-1.538, -2.664, -0.315], [0.0, 0.0, -0.315], [-1.538, -7.991, -0.315], [0.0, -5.327, -0.315], [1.538, -2.664, -0.315], [1.538, -7.991, -0.315], [3.076, -5.327, -0.315], [-1.538, -9.767, 0.315], [-4.614, -4.44, 0.315], [-3.076, -1.776, 0.315], [3.076, -7.103, 0.315], [-3.076, -7.103, 0.315], [-1.538, -4.44, 0.315], [0.0, -1.776, 0.315], [0.0, -7.103, 0.315], [1.538, -4.44, 0.315], [-1.538, -9.767, 2.203], [-4.614, -4.44, 2.203], [-3.076, -1.776, 2.203], [3.076, -7.103, 2.203], [-3.076, -7.103, 2.203], [-1.538, -4.44, 2.203], [0.0, -1.776, 2.203], [0.0, -7.103, 2.203], [1.538, -4.44, 2.203], [-3.076, -8.879, 2.826], [-6.152, -3.552, 2.826], [0.0, -8.879, 2.826], [1.538, -6.215, 2.826], [-4.614, -6.215, 2.826], [-3.076, -3.552, 2.826], [-1.538, -0.888, 2.826], [-1.538, -6.215, 2.826], [0.0, -3.552, 2.826], [-3.077, -8.882, 4.725], [-6.152, -3.55, 4.722], [-0.0, -8.882, 4.724], [1.538, -6.222, 4.724], [-4.61, -6.218, 4.723], [-3.075, -3.552, 4.719], [-1.539, -0.889, 4.719], [-1.536, -6.219, 4.726], [-0.0, -3.553, 4.722], [-1.539, -9.766, 5.359], [-4.613, -4.437, 5.342], [-3.075, -1.778, 5.351], [3.078, -7.111, 5.357], [-3.072, -7.11, 5.358], [-1.54, -4.44, 5.348], [-0.004, -1.772, 5.348], [0.0, -7.111, 5.358], [1.54, -4.445, 5.342], [-4.615, -4.44, 7.229], [1.537, -4.456, 7.229], [-0.002, -1.772, 7.237], [-3.07, -1.771, 7.242], [-1.547, -4.448, 7.238], [-1.536, -9.761, 7.253], [3.08, -7.113, 7.254], [0.006, -7.114, 7.254], [-3.078, -7.117, 7.254], [1.532, -2.666, 7.811], [-0.007, -5.335, 7.84], [-3.092, -5.337, 7.849], [-4.613, -2.656, 7.86], [3.072, -5.348, 7.86], [-1.535, -2.665, 7.863], [1.545, -8.001, 7.884], [-7.671, -2.662, 7.894], [-1.53, -7.998, 7.903], [-6.156, -5.356, 9.684], [-0.017, -5.328, 9.731], [-4.565, -2.646, 9.753], [3.058, -5.364, 9.765], [-1.552, -2.684, 9.762], [-3.121, -5.342, 9.749], [1.555, -8.007, 9.804], [-3.083, -10.644, 9.809], [-1.531, -7.97, 9.822], [1.523, -4.444, 10.292], [-1.572, -4.474, 10.333], [-4.65, -4.432, 10.336], [-3.114, -7.122, 10.367], [0.039, -7.086, 10.411], [0.024, -1.786, 10.39], [3.087, -7.138, 10.43], [-3.059, -1.786, 10.429], [-1.498, -9.758, 10.533], [1.723, -3.953, 12.193], [-5.839, -3.658, 12.068], [-1.902, -4.666, 12.291], [-0.516, -2.266, 12.298], [0.398, -6.468, 12.312], [-3.279, -7.331, 12.329], [3.123, -7.412, 12.439], [-3.108, -2.087, 12.519], [-0.972, -8.883, 12.519], [-4.091, -5.274, 13.885], [-0.099, -4.055, 14.126], [2.408, -5.46, 14.354], [-1.494, -6.686, 14.358], [-2.739, -9.386, 14.523], [1.065, -8.007, 14.504], [-4.798, -2.601, 14.935], [-1.022, -1.274, 14.906], [1.607, -2.781, 15.711], [-2.295, -4.15, 15.694], [-3.555, -6.876, 16.203], [0.327, -5.667, 16.246], [-0.973, -8.305, 16.582], [2.907, -6.999, 16.581], [-6.854, -2.995, 16.943], [-3.016, -1.667, 16.97], [-4.312, -4.401, 17.587], [-0.457, -3.084, 17.544], [2.117, -4.57, 18.126], [-1.732, -5.896, 18.124], [-3.046, -8.507, 18.532], [0.817, -7.193, 18.565], [-0.496, -9.8, 18.9], [3.354, -8.49, 18.915], [-6.386, -4.614, 19.429], [-2.499, -3.305, 19.416], [-3.847, -6.1, 20.1], [0.07, -4.76, 20.104]]}}, {"contact_face": "(001)", "contact_strains_percent": [-2.2, -5.8], "area_angstrom2": 73.7, "formula": "C81Al58Si81Zr20", "electron_barrier_eV": 2.42, "hole_barrier_eV": 0.72, "interface_energy_J_per_m2": 1.71, "rough_electron_barrier_at_the_opposite_face_eV": 0.97, "k_mesh": [6, 2, 1], "largest_force_eV_per_angstrom": 0.111, "relaxation_settled": true, "thickest_mixed_layer_angstrom": 0.0, "contact_atoms": 78, "contact_atoms_over_3.6_angstrom_from_the_semiconductors": 60, "structure_from_the_learned_potential": {"lattice_angstrom": [[4.614, 2.664, 0.0], [-9.227, 10.655, 0.0], [-1.091, 4.513, 40.488]], "species": ["Al", "Al", "Al", "Al", "Al", "Al", "Al", "Al", "Al", "Al", "Al", "Al", "Zr", "Al", "Al", "Zr", "Zr", "Zr", "Zr", "Si", "Si", "Si", "Si", "Si", "Si", "Si", "Si", "Si", "C", "C", "C", "C", "C", "C", "C", "C", "C", "Si", "Si", "Si", "Si", "Si", "Si", "Si", "Si", "Si", "C", "C", "C", "C", "C", "C", "C", "C", "C", "Si", "Si", "Si", "Si", "Si", "Si", "Si", "Si", "Si", "C", "C", "C", "C", "C", "C", "C", "C", "C", "Si", "Si", "Si", "Si", "Si", "Si", "Si", "Si", "Si", "C", "C", "C", "C", "C", "C", "C", "C", "C", "Si", "Si", "Si", "Si", "Si", "Si", "Si", "Si", "Si", "C", "C", "C", "C", "C", "C", "C", "C", "C", "Si", "Si", "Si", "Si", "Si", "Si", "Si", "Si", "Si", "C", "C", "C", "C", "C", "C", "C", "C", "C", "Si", "Si", "Si", "Si", "Si", "Si", "Si", "Si", "Si", "C", "C", "C", "C", "C", "C", "C", "C", "C", "Si", "Si", "Si", "Si", "Si", "Si", "Si", "Si", "Si", "C", "C", "C", "C", "C", "C", "C", "C", "C", "Si", "Si", "Si", "Si", "Si", "Si", "Si", "Si", "Si", "C", "C", "C", "C", "C", "C", "C", "C", "C", "Al", "Al", "Al", "Al", "Al", "Al", "Al", "Al", "Al", "Zr", "Zr", "Zr", "Zr", "Zr", "Al", "Al", "Al", "Al", "Al", "Al", "Al", "Al", "Al", "Al", "Al", "Al", "Al", "Al", "Al", "Al", "Al", "Al", "Al", "Al", "Zr", "Zr", "Zr", "Zr", "Zr", "Al", "Al", "Al", "Al", "Al", "Al", "Al", "Al", "Al", "Al", "Zr", "Zr", "Zr", "Zr", "Zr", "Al", "Al", "Al", "Al", "Al"], "cartesian_positions_angstrom": [[2.024, 2.713, -14.974], [-5.864, 11.048, -14.972], [-8.143, 9.72, -14.966], [-0.268, 1.406, -14.968], [-0.738, 7.542, -14.908], [-3.061, 6.236, -14.908], [-1.68, 3.814, -14.832], [-4.481, 8.635, -14.819], [-2.15, 9.953, -14.824], [0.63, 5.112, -14.822], [0.008, 3.469, -12.587], [-6.217, 8.938, -12.593], [-7.681, 11.55, -12.59], [-3.006, 8.719, -12.501], [-3.178, 3.701, -12.511], [-4.677, 6.355, -12.504], [-1.446, 6.091, -12.506], [2.943, 3.791, -12.51], [-4.469, 11.31, -12.508], [-4.634, 13.308, -10.447], [1.501, 2.691, -10.393], [-6.148, 10.612, -10.393], [-4.611, 8.032, -10.369], [-1.553, 2.727, -10.367], [0.035, 5.312, -10.367], [-3.03, 10.612, -10.364], [-1.546, 7.999, -10.358], [-3.074, 5.319, -10.358], [-7.7, 11.539, -9.85], [3.064, 3.571, -9.83], [-4.604, 11.526, -9.828], [-4.612, 6.232, -9.798], [-1.524, 6.211, -9.796], [-0.006, 3.562, -9.717], [-6.147, 8.872, -9.716], [-3.066, 8.868, -9.702], [-3.082, 3.568, -9.703], [-7.694, 11.543, -7.912], [3.071, 3.562, -7.904], [-4.609, 11.538, -7.902], [-4.614, 6.226, -7.872], [-1.531, 6.214, -7.871], [-0.001, 3.556, -7.84], [-6.15, 8.88, -7.84], [-3.073, 8.878, -7.829], [-3.077, 3.559, -7.83], [-6.155, 12.432, -7.303], [-0.001, 1.768, -7.276], [-7.698, 9.775, -7.275], [-3.073, 7.095, -7.253], [-0.008, 7.114, -7.253], [-4.613, 9.777, -7.248], [1.544, 4.44, -7.248], [-6.145, 7.104, -7.24], [-1.536, 4.45, -7.239], [0.001, 1.77, -5.361], [-7.694, 9.773, -5.361], [-6.153, 12.431, -5.373], [-6.148, 7.106, -5.342], [-4.614, 9.776, -5.347], [-0.003, 7.108, -5.346], [-3.075, 7.1, -5.346], [1.544, 4.437, -5.347], [-1.535, 4.444, -5.341], [1.54, 0.89, -4.735], [-6.154, 8.884, -4.728], [-4.616, 11.55, -4.731], [-4.613, 6.217, -4.72], [-3.077, 8.88, -4.726], [-3.076, 3.552, -4.726], [-1.536, 6.218, -4.72], [3.079, 3.547, -4.731], [0.002, 3.548, -4.728], [1.538, 0.888, -2.832], [-6.152, 8.879, -2.832], [-4.614, 11.543, -2.832], [-4.614, 6.215, -2.832], [-3.076, 8.879, -2.832], [-3.076, 3.552, -2.832], [-1.538, 6.215, -2.832], [3.076, 3.552, -2.832], [0.0, 3.552, -2.832], [-6.152, 10.655, -2.209], [-4.614, 7.991, -2.209], [-3.076, 10.655, -2.209], [-3.076, 5.327, -2.209], [-1.538, 7.991, -2.209], [-1.538, 2.664, -2.209], [0.0, 5.327, -2.209], [0.0, 0.0, -2.209], [1.538, 2.664, -2.209], [-6.152, 10.655, -0.315], [-4.614, 7.991, -0.315], [-3.076, 10.655, -0.315], [-3.076, 5.327, -0.315], [-1.538, 7.991, -0.315], [-1.538, 2.664, -0.315], [0.0, 5.327, -0.315], [0.0, 0.0, -0.315], [1.538, 2.664, -0.315], [1.538, 0.888, 0.315], [-6.152, 8.879, 0.315], [-4.614, 11.543, 0.315], [-4.614, 6.215, 0.315], [-3.076, 8.879, 0.315], [-3.076, 3.552, 0.315], [-1.538, 6.215, 0.315], [3.076, 3.552, 0.315], [0.0, 3.552, 0.315], [1.538, 0.888, 2.203], [-6.152, 8.879, 2.203], [-4.614, 11.543, 2.203], [-4.614, 6.215, 2.203], [-3.076, 8.879, 2.203], [-3.076, 3.552, 2.203], [-1.538, 6.215, 2.203], [3.076, 3.552, 2.203], [0.0, 3.552, 2.203], [0.0, 1.776, 2.826], [-7.69, 9.767, 2.826], [-6.152, 12.431, 2.826], [-6.152, 7.103, 2.826], [-4.614, 9.767, 2.826], [0.0, 7.103, 2.826], [-3.076, 7.103, 2.826], [1.538, 4.44, 2.826], [-1.538, 4.44, 2.826], [-0.001, 1.776, 4.728], [-7.69, 9.767, 4.724], [-6.152, 12.432, 4.728], [-6.151, 7.104, 4.723], [-4.613, 9.767, 4.723], [0.001, 7.102, 4.727], [-3.074, 7.102, 4.723], [1.536, 4.438, 4.732], [-1.54, 4.437, 4.728], [1.537, 0.887, 5.352], [-6.152, 8.88, 5.347], [-4.614, 11.541, 5.351], [-4.613, 6.215, 5.349], [-3.075, 8.878, 5.346], [-3.076, 3.549, 5.362], [-1.537, 6.212, 5.352], [3.075, 3.552, 5.36], [-0.005, 3.55, 5.36], [-3.073, 8.874, 7.241], [-4.615, 6.216, 7.245], [-6.153, 8.882, 7.243], [1.535, 0.887, 7.25], [-4.611, 11.538, 7.248], [-1.537, 6.209, 7.25], [-0.006, 3.545, 7.262], [3.073, 3.548, 7.264], [-3.076, 3.548, 7.266], [-4.617, 7.994, 7.85], [-1.536, 7.984, 7.852], [-3.069, 10.646, 7.857], [-6.152, 10.659, 7.862], [-4.612, 13.31, 7.867], [1.532, 2.66, 7.871], [-3.08, 5.332, 7.87], [-0.0, 5.321, 7.875], [-1.542, 2.657, 7.899], [-4.62, 8.008, 9.757], [-1.534, 7.98, 9.76], [-3.053, 10.636, 9.766], [-4.599, 13.294, 9.778], [-6.149, 10.665, 9.774], [1.529, 2.656, 9.783], [-3.085, 5.352, 9.783], [0.0, 5.324, 9.788], [-1.541, 2.657, 9.829], [-3.071, 8.852, 10.358], [-6.151, 8.898, 10.364], [-4.643, 6.237, 10.364], [-4.584, 11.514, 10.371], [1.531, 0.884, 10.377], [-1.531, 6.213, 10.378], [3.075, 3.517, 10.387], [-3.082, 3.578, 10.388], [0.002, 3.55, 10.406], [-3.283, 3.864, 12.337], [3.23, 3.223, 12.345], [-4.907, 6.54, 12.335], [-4.363, 11.167, 12.339], [-2.992, 8.537, 12.348], [-6.283, 9.181, 12.354], [1.405, 0.993, 12.393], [-1.43, 6.072, 12.394], [0.013, 3.541, 12.423], [-2.312, 10.192, 14.497], [-3.223, 6.44, 14.524], [-6.016, 11.287, 14.533], [-0.414, 1.698, 14.606], [0.42, 5.374, 14.609], [-1.871, 4.024, 14.624], [1.873, 3.049, 14.659], [-4.624, 8.863, 14.556], [-8.309, 9.936, 14.593], [-0.929, 7.782, 14.591], [0.0, 3.537, 16.852], [3.719, 2.481, 16.817], [-2.76, 8.337, 16.778], [-3.721, 4.592, 16.81], [-6.477, 9.39, 16.782], [2.31, 4.872, 16.834], [1.409, 1.149, 16.824], [-5.067, 7.012, 16.778], [-1.413, 5.922, 16.815], [-4.171, 10.717, 16.782], [0.453, 5.402, 18.999], [-0.454, 1.671, 19.013], [-2.312, 10.198, 18.987], [-3.239, 6.472, 18.987], [-5.995, 11.26, 19.007], [1.854, 3.002, 19.122], [-8.299, 9.924, 19.101], [-0.933, 7.807, 19.094], [-1.853, 4.071, 19.12], [-4.618, 8.868, 19.082], [-1.396, 5.952, 21.192], [2.308, 4.859, 21.2], [-4.153, 10.727, 21.22], [-5.087, 7.013, 21.206], [1.39, 1.128, 21.218], [-3.708, 4.616, 21.194], [0.006, 3.528, 21.201], [-6.458, 9.395, 21.221], [-2.78, 8.343, 21.207], [3.699, 2.458, 21.22], [-0.933, 7.816, 23.317], [-1.846, 4.073, 23.232], [-8.313, 9.951, 23.348], [-4.6, 8.846, 23.346], [1.855, 2.991, 23.322], [0.46, 5.404, 23.398], [-0.468, 1.683, 23.417], [-2.313, 10.21, 23.424], [-3.227, 6.458, 23.404], [-5.989, 11.251, 23.431]]}, "structure_relaxed_in_r2scan": {"lattice_angstrom": [[4.614, 2.664, 0.0], [-9.227, 10.655, 0.0], [-1.093, 4.505, 40.477]], "species": ["Al", "Al", "Al", "Al", "Al", "Al", "Al", "Al", "Al", "Al", "Al", "Al", "Zr", "Al", "Al", "Zr", "Zr", "Zr", "Zr", "Si", "Si", "Si", "Si", "Si", "Si", "Si", "Si", "Si", "C", "C", "C", "C", "C", "C", "C", "C", "C", "Si", "Si", "Si", "Si", "Si", "Si", "Si", "Si", "Si", "C", "C", "C", "C", "C", "C", "C", "C", "C", "Si", "Si", "Si", "Si", "Si", "Si", "Si", "Si", "Si", "C", "C", "C", "C", "C", "C", "C", "C", "C", "Si", "Si", "Si", "Si", "Si", "Si", "Si", "Si", "Si", "C", "C", "C", "C", "C", "C", "C", "C", "C", "Si", "Si", "Si", "Si", "Si", "Si", "Si", "Si", "Si", "C", "C", "C", "C", "C", "C", "C", "C", "C", "Si", "Si", "Si", "Si", "Si", "Si", "Si", "Si", "Si", "C", "C", "C", "C", "C", "C", "C", "C", "C", "Si", "Si", "Si", "Si", "Si", "Si", "Si", "Si", "Si", "C", "C", "C", "C", "C", "C", "C", "C", "C", "Si", "Si", "Si", "Si", "Si", "Si", "Si", "Si", "Si", "C", "C", "C", "C", "C", "C", "C", "C", "C", "Si", "Si", "Si", "Si", "Si", "Si", "Si", "Si", "Si", "C", "C", "C", "C", "C", "C", "C", "C", "C", "Al", "Al", "Al", "Al", "Al", "Al", "Al", "Al", "Al", "Zr", "Zr", "Zr", "Zr", "Zr", "Al", "Al", "Al", "Al", "Al", "Al", "Al", "Al", "Al", "Al", "Al", "Al", "Al", "Al", "Al", "Al", "Al", "Al", "Al", "Al", "Zr", "Zr", "Zr", "Zr", "Zr", "Al", "Al", "Al", "Al", "Al", "Al", "Al", "Al", "Al", "Al", "Zr", "Zr", "Zr", "Zr", "Zr", "Al", "Al", "Al", "Al", "Al"], "cartesian_positions_angstrom": [[2.023, 2.712, -14.959], [-5.869, 11.05, -14.957], [-8.154, 9.718, -14.965], [-0.273, 1.397, -14.966], [-0.749, 7.548, -14.892], [-3.063, 6.229, -14.893], [-1.674, 3.826, -14.87], [-4.467, 8.639, -14.862], [-2.138, 9.956, -14.868], [0.636, 5.128, -14.865], [0.039, 3.432, -12.66], [-6.238, 8.974, -12.663], [-7.699, 11.537, -12.58], [-2.964, 8.66, -12.56], [-3.21, 3.751, -12.56], [-4.682, 6.373, -12.51], [-1.438, 6.072, -12.513], [2.947, 3.792, -12.502], [-4.472, 11.308, -12.503], [-4.655, 13.295, -10.464], [1.493, 2.692, -10.406], [-6.151, 10.603, -10.406], [-4.608, 8.048, -10.392], [-1.549, 2.739, -10.388], [0.051, 5.305, -10.392], [-3.016, 10.609, -10.389], [-1.557, 8.006, -10.371], [-3.074, 5.304, -10.37], [-7.709, 11.532, -9.848], [3.057, 3.573, -9.817], [-4.605, 11.516, -9.817], [-4.611, 6.229, -9.798], [-1.525, 6.212, -9.798], [-0.004, 3.562, -9.7], [-6.145, 8.871, -9.7], [-3.068, 8.872, -9.688], [-3.079, 3.563, -9.688], [-7.699, 11.538, -7.914], [3.071, 3.56, -7.905], [-4.609, 11.535, -7.905], [-4.612, 6.22, -7.875], [-1.533, 6.215, -7.875], [-0.0, 3.555, -7.842], [-6.149, 8.878, -7.842], [-3.073, 8.877, -7.831], [-3.076, 3.556, -7.831], [-6.156, 12.429, -7.302], [-0.002, 1.768, -7.268], [-7.698, 9.771, -7.268], [-3.073, 7.094, -7.247], [-0.008, 7.111, -7.246], [-4.613, 9.775, -7.24], [1.545, 4.437, -7.24], [-6.143, 7.101, -7.236], [-1.536, 4.449, -7.235], [0.001, 1.767, -5.362], [-7.696, 9.772, -5.362], [-6.154, 12.429, -5.377], [-6.147, 7.103, -5.345], [-4.614, 9.773, -5.348], [-0.005, 7.106, -5.346], [-3.076, 7.097, -5.346], [1.543, 4.436, -5.348], [-1.535, 4.444, -5.345], [1.541, 0.889, -4.734], [-6.156, 8.883, -4.729], [-4.618, 11.548, -4.732], [-4.614, 6.215, -4.72], [-3.075, 8.879, -4.727], [-3.075, 3.552, -4.727], [-1.538, 6.215, -4.72], [3.078, 3.545, -4.732], [0.001, 3.545, -4.729], [1.538, 0.888, -2.832], [-6.152, 8.879, -2.832], [-4.614, 11.543, -2.832], [-4.614, 6.215, -2.832], [-3.076, 8.879, -2.832], [-3.076, 3.552, -2.832], [-1.538, 6.215, -2.832], [3.076, 3.552, -2.832], [0.0, 3.552, -2.832], [-6.152, 10.655, -2.209], [-4.614, 7.991, -2.209], [-3.076, 10.655, -2.209], [-3.076, 5.327, -2.209], [-1.538, 7.991, -2.209], [-1.538, 2.664, -2.209], [0.0, 5.327, -2.209], [0.0, 0.0, -2.209], [1.538, 2.664, -2.209], [-6.152, 10.655, -0.315], [-4.614, 7.991, -0.315], [-3.076, 10.655, -0.315], [-3.076, 5.327, -0.315], [-1.538, 7.991, -0.315], [-1.538, 2.664, -0.315], [0.0, 5.327, -0.315], [0.0, 0.0, -0.315], [1.538, 2.664, -0.315], [1.538, 0.888, 0.315], [-6.152, 8.879, 0.315], [-4.614, 11.543, 0.315], [-4.614, 6.215, 0.315], [-3.076, 8.879, 0.315], [-3.076, 3.552, 0.315], [-1.538, 6.215, 0.315], [3.076, 3.552, 0.315], [0.0, 3.552, 0.315], [1.538, 0.888, 2.203], [-6.152, 8.879, 2.203], [-4.614, 11.543, 2.203], [-4.614, 6.215, 2.203], [-3.076, 8.879, 2.203], [-3.076, 3.552, 2.203], [-1.538, 6.215, 2.203], [3.076, 3.552, 2.203], [0.0, 3.552, 2.203], [0.0, 1.776, 2.826], [-7.69, 9.767, 2.826], [-6.152, 12.431, 2.826], [-6.152, 7.103, 2.826], [-4.614, 9.767, 2.826], [0.0, 7.103, 2.826], [-3.076, 7.103, 2.826], [1.538, 4.44, 2.826], [-1.538, 4.44, 2.826], [-0.001, 1.776, 4.73], [-7.689, 9.767, 4.727], [-6.152, 12.431, 4.73], [-6.152, 7.102, 4.727], [-4.614, 9.766, 4.727], [0.0, 7.102, 4.73], [-3.075, 7.101, 4.727], [1.538, 4.439, 4.732], [-1.538, 4.438, 4.729], [1.537, 0.887, 5.35], [-6.152, 8.879, 5.348], [-4.612, 11.542, 5.349], [-4.614, 6.215, 5.349], [-3.076, 8.877, 5.348], [-3.075, 3.551, 5.356], [-1.538, 6.212, 5.35], [3.077, 3.552, 5.356], [-0.002, 3.551, 5.354], [-3.073, 8.874, 7.243], [-4.616, 6.218, 7.245], [-6.154, 8.882, 7.244], [1.537, 0.889, 7.247], [-4.611, 11.539, 7.246], [-1.538, 6.213, 7.248], [-0.001, 3.549, 7.254], [3.076, 3.551, 7.257], [-3.074, 3.552, 7.258], [-4.618, 7.996, 7.854], [-1.536, 7.986, 7.856], [-3.071, 10.647, 7.861], [-6.151, 10.66, 7.862], [-4.61, 13.311, 7.866], [1.535, 2.662, 7.863], [-3.08, 5.334, 7.868], [0.002, 5.326, 7.867], [-1.538, 2.662, 7.883], [-4.621, 8.003, 9.756], [-1.538, 7.982, 9.758], [-3.057, 10.64, 9.767], [-4.6, 13.303, 9.77], [-6.149, 10.664, 9.769], [1.53, 2.655, 9.766], [-3.078, 5.351, 9.776], [0.003, 5.327, 9.773], [-1.532, 2.665, 9.8], [-3.077, 8.853, 10.367], [-6.148, 8.9, 10.371], [-4.642, 6.23, 10.371], [-4.586, 11.526, 10.377], [1.532, 0.887, 10.378], [-1.524, 6.216, 10.378], [3.07, 3.526, 10.367], [-3.071, 3.576, 10.377], [0.009, 3.555, 10.392], [-3.277, 3.788, 12.313], [3.238, 3.342, 12.304], [-4.842, 6.565, 12.324], [-4.422, 11.171, 12.329], [-2.942, 8.58, 12.342], [-6.31, 9.144, 12.349], [1.459, 1.031, 12.368], [-1.468, 6.052, 12.367], [0.013, 3.547, 12.378], [-2.317, 10.193, 14.51], [-3.214, 6.442, 14.532], [-6.029, 11.27, 14.542], [-0.398, 1.708, 14.584], [0.394, 5.358, 14.584], [-1.893, 4.024, 14.656], [1.889, 3.043, 14.657], [-4.622, 8.858, 14.546], [-8.32, 9.928, 14.585], [-0.925, 7.789, 14.575], [-0.003, 3.533, 16.855], [3.714, 2.481, 16.828], [-2.76, 8.344, 16.801], [-3.725, 4.585, 16.82], [-6.48, 9.378, 16.806], [2.304, 4.864, 16.835], [1.407, 1.141, 16.839], [-5.061, 7.005, 16.795], [-1.417, 5.926, 16.83], [-4.178, 10.717, 16.8], [0.451, 5.4, 18.991], [-0.457, 1.667, 18.997], [-2.311, 10.196, 18.984], [-3.237, 6.468, 18.982], [-5.995, 11.257, 18.998], [1.848, 2.998, 19.122], [-8.3, 9.924, 19.12], [-0.933, 7.803, 19.114], [-1.852, 4.064, 19.117], [-4.617, 8.864, 19.106], [-1.392, 5.942, 21.187], [2.302, 4.858, 21.192], [-4.152, 10.725, 21.209], [-5.086, 7.006, 21.204], [1.386, 1.132, 21.212], [-3.704, 4.605, 21.185], [0.003, 3.529, 21.19], [-6.458, 9.395, 21.209], [-2.776, 8.336, 21.202], [3.693, 2.461, 21.211], [-0.936, 7.809, 23.296], [-1.854, 4.068, 23.213], [-8.315, 9.946, 23.313], [-4.605, 8.845, 23.311], [1.848, 2.987, 23.302], [0.454, 5.397, 23.407], [-0.473, 1.683, 23.398], [-2.317, 10.211, 23.411], [-3.227, 6.452, 23.396], [-5.989, 11.244, 23.416]]}}], "notes_on_the_results": {"notes": ["the search could add or remove atoms at the chemical potentials given, as if from a reservoir, and the interface energy includes what that gained; had the two crystals been their only source, with pure elements left over, the same cells would give 1.92 J/m², or less if those elements reacted in turn"]}, "run_times": ["structure search with the learned potential PET-MAD, 2 runs (213 to 240 atoms): 704 to 805 s each on 16 vCPUs (Intel Xeon).", "r²SCAN relaxation in our DFT code, 2 runs (213 to 240 atoms): 152 to 332 s each on 16 vCPUs (Intel Xeon).", "r²SCAN single point in our DFT code (213 atoms): 438 s on 16 vCPUs (AMD EPYC).", "r²SCAN single point in our DFT code (240 atoms): 158 s on 16 vCPUs (AMD EPYC)."]}